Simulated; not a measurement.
{"formula": "NaAgSbBr6", "space_group": "P312", "property": "magnetic ground state among collinear orders", "method": {"name": "r²SCAN+rVV10", "program": "dft", "known_error": "On oxides and halides that come out as metals without a U in our tests, it told rightly whether a magnet has a net moment or is an antiferromagnet in 25 of 44, and gave moments to 32 of 38 that have no magnetic order. Its competing phases and elements may have used any of our builds. Put on one zero, their energies agreed within 0.13 meV per atom in nine of ten, but about one magnetic run in fifty ended in another state."}, "notes": ["The moments are spins alone, and a site's is that within a sphere whose radius is about 0.4 of its atom's shortest bond.", "The values with spin–orbit coupling rest on a further run, with no atom moved and the spins started along c. All the others leave it out.", "Without a U, r²SCAN+rVV10 can turn an insulating oxide or halide with moments into a metal.", "r²SCAN+rVV10 can give a metal moments that are too large, or that the real one lacks, and can choose the wrong order."], "caution": "Some of these results are doubtful; see the notes after them.", "structure": {"cell": {"a": 7.009, "c": 6.382}, "sites": [["Na", "1a", 0, 0, 0], ["Ag", "1d", "1/3", "2/3", 0.5], ["Sb", "1f", "2/3", "1/3", 0.5], ["Br", "6l", 0.358, 0.013, 0.7459]], "relaxed_in": "r²SCAN+rVV10", "starting_structure": "a calculated one from the Alexandria database"}, "values": {"magnetic_order": "ferromagnetic", "kind_of_order_is_decided_in_this_method": false, "net_moment_μB_per_formula_unit": 0.7, "magnetisation_T": 0.03, "site_moments_μB": {"Sb": 0.11, "Br": 0.07}, "spin_polarisation_at_fermi_level_percent": -15, "with_spin_orbit": {"net_spin_moment_μB_per_formula_unit": 0.46}, "without_it_on_the_same_k_points": {"net_spin_moment_μB_per_formula_unit": 0.55}, "list_of_orders": [{"order": "parallel spins", "energy_meV_per_magnetic_atom": 0}, {"order": "no moments", "energy_meV_per_magnetic_atom": 0.7}]}, "ground_state": {"method": "r²SCAN+rVV10", "program": "dft", "energy_above_hull_meV_per_atom": 53}, "notes_on_the_results": {"notes": ["By their coarse meshes of k-points, the list's energies can be several meV off.", "The polarisation is averaged over about 0.1 eV, and is negative since it favours the minority spin.", "The magnetic order is undecided, since no order with opposed spins was tried. The values are for parallel spins.", "This is the lowest state found from two collinear starts. The list's distances and energies, per Sb or Br atom, are from rougher runs with fewer k-points, on the structure relaxed from parallel spins. With the full k-points, and relaxed only where that promised a gain, the best other state lies 0.7 meV per Sb or Br atom higher.", "It isn't a half-metal: the majority spin has a gap of 2.99 eV, but the Fermi level lies 0.17 eV below it."]}}